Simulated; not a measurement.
{"formula": "Lu2Si2O7", "space_group": "P4_32_12", "property": "infrared spectrum", "method": {"name": "r²SCAN, from the harmonic vibrations at Γ and the Born charges", "program": "dft", "known_error": "In our tests of r²SCAN on 200 measured infrared and Raman lines of 41 crystals, half of the frequencies were within 1.6% and nine in ten within 7%, soft ones worst, but no intensity was compared with a measurement."}, "notes": ["By symmetry, the optical modes are 16A1 + 17B1 + 16B2, seen in Raman spectra alone; 16A2, seen in infrared spectra alone; and 32E, seen in both Raman and infrared spectra.", "Only a few kinds of bond are examined in naming a mode's motion, so it may also stretch others.", "The lines are at their harmonic, transverse frequencies. Stability away from Γ wasn't calculated. Intensities are areas, averaged over directions and for a mole of the formula as it's written. A relative one has the largest as 100, and is null where symmetry forbids the line. Brackets give the direction of the field that is absorbed. Only the main shares of the kinetic energy are given.", "The remaining notes are on the crystal's structure and ground state.", "A real form can lie above another if it is made at high pressure or temperature. DFT can also misrank two forms, as r²SCAN puts rutile above anatase, and hcp Co above bcc.", "The gap in r²SCAN is typically 20 to 30% too narrow, by our tests."], "caution": "The crystal's structure or ground state is in some doubt; see the notes after the results.", "values": {"infrared_active_lines": 48, "strongest_line_cm-1": 828, "its_intensity_km_per_mol": 1905, "total_intensity_km_per_mol": 8733, "highest_polar_longitudinal_frequency_cm-1": 1084, "lines": [{"frequency_cm-1": 64, "symmetry": "A2 (∥ c)", "relative_intensity": 0, "raman_active": false, "kinetic_energy": "Lu 78%, O 15%"}, {"frequency_cm-1": 66, "symmetry": "B1", "relative_intensity": null, "raman_active": true, "kinetic_energy": "Lu 78%, O 15%"}, {"frequency_cm-1": 75, "symmetry": "B2", "relative_intensity": null, "raman_active": true, "kinetic_energy": "Lu 80%"}, {"frequency_cm-1": 76, "symmetry": "A1", "relative_intensity": null, "raman_active": true, "kinetic_energy": "Lu 78%"}, {"frequency_cm-1": 88, "symmetry": "E (⊥ c)", "relative_intensity": 0, "raman_active": true, "kinetic_energy": "Lu 88%"}, {"frequency_cm-1": 100, "symmetry": "B1", "relative_intensity": null, "raman_active": true, "kinetic_energy": "Lu 93%"}, {"frequency_cm-1": 101, "symmetry": "A1", "relative_intensity": null, "raman_active": true, "kinetic_energy": "Lu 95%"}, {"frequency_cm-1": 110, "symmetry": "E (⊥ c)", "relative_intensity": 0, "raman_active": true, "kinetic_energy": "Lu 85%"}, {"frequency_cm-1": 113, "symmetry": "E (⊥ c)", "relative_intensity": 0, "raman_active": true, "kinetic_energy": "Lu 88%"}, {"frequency_cm-1": 124, "symmetry": "A1", "relative_intensity": null, "raman_active": true, "kinetic_energy": "Lu 93%"}, {"frequency_cm-1": 126, "symmetry": "E (⊥ c)", "relative_intensity": 0, "raman_active": true, "kinetic_energy": "Lu 84%"}, {"frequency_cm-1": 133, "symmetry": "B2", "relative_intensity": null, "raman_active": true, "kinetic_energy": "Lu 82%"}, {"frequency_cm-1": 134, "symmetry": "A2 (∥ c)", "relative_intensity": 2, "raman_active": false, "kinetic_energy": "Lu 78%, O 15%"}, {"frequency_cm-1": 140, "symmetry": "B1", "relative_intensity": null, "raman_active": true, "kinetic_energy": "Lu 71%, O 20%"}, {"frequency_cm-1": 151, "symmetry": "E (⊥ c)", "relative_intensity": 0, "raman_active": true, "kinetic_energy": "Lu 84%"}, {"frequency_cm-1": 165, "symmetry": "B2", "relative_intensity": null, "raman_active": true, "kinetic_energy": "Lu 86%"}, {"frequency_cm-1": 187, "symmetry": "A2 (∥ c)", "relative_intensity": 5, "raman_active": false, "kinetic_energy": "O 89%", "motion": "bends Si₂O₇ groups"}, {"frequency_cm-1": 190, "symmetry": "B1", "relative_intensity": null, "raman_active": true, "kinetic_energy": "O 61%, Lu 33%"}, {"frequency_cm-1": 190, "symmetry": "E (⊥ c)", "relative_intensity": 3, "raman_active": true, "kinetic_energy": "O 71%, Si 19%"}, {"frequency_cm-1": 192, "symmetry": "A2 (∥ c)", "relative_intensity": 3, "raman_active": false, "kinetic_energy": "O 72%, Lu 15%"}, {"frequency_cm-1": 193, "symmetry": "E (⊥ c)", "relative_intensity": 2, "raman_active": true, "kinetic_energy": "O 74%, Lu 15%"}, {"frequency_cm-1": 193, "symmetry": "B1", "relative_intensity": null, "raman_active": true, "kinetic_energy": "O 69%, Si 27%", "motion": "shifts Si₂O₇ groups"}, {"frequency_cm-1": 203, "symmetry": "E (⊥ c)", "relative_intensity": 5, "raman_active": true, "kinetic_energy": "O 80%"}, {"frequency_cm-1": 204, "symmetry": "A2 (∥ c)", "relative_intensity": 10, "raman_active": false, "kinetic_energy": "O 59%, Lu 23%, Si 18%"}, {"frequency_cm-1": 215, "symmetry": "B2", "relative_intensity": null, "raman_active": true, "kinetic_energy": "O 89%", "motion": "bends Si₂O₇ groups"}, {"frequency_cm-1": 215, "symmetry": "A1", "relative_intensity": null, "raman_active": true, "kinetic_energy": "O 92%", "motion": "bends Si₂O₇ groups"}, {"frequency_cm-1": 234, "symmetry": "E (⊥ c)", "relative_intensity": 19, "raman_active": true, "kinetic_energy": "O 64%, Si 18%, Lu 18%"}, {"frequency_cm-1": 234, "symmetry": "B2", "relative_intensity": null, "raman_active": true, "kinetic_energy": "O 76%, Lu 16%", "motion": "bends Si₂O₇ groups"}, {"frequency_cm-1": 239, "symmetry": "A1", "relative_intensity": null, "raman_active": true, "kinetic_energy": "O 71%, Si 15%"}, {"frequency_cm-1": 243, "symmetry": "E (⊥ c)", "relative_intensity": 1, "raman_active": true, "kinetic_energy": "O 84%"}, {"frequency_cm-1": 244, "symmetry": "B1", "relative_intensity": null, "raman_active": true, "kinetic_energy": "O 94%"}, {"frequency_cm-1": 260, "symmetry": "B2", "relative_intensity": null, "raman_active": true, "kinetic_energy": "O 68%, Lu 18%", "motion": "stretches Lu–O"}, {"frequency_cm-1": 266, "symmetry": "A2 (∥ c)", "relative_intensity": 0, "raman_active": false, "kinetic_energy": "O 64%, Si 21%, Lu 15%", "motion": "turns Si₂O₇ groups"}, {"frequency_cm-1": 270, "symmetry": "B1", "relative_intensity": null, "raman_active": true, "kinetic_energy": "O 70%, Si 20%", "motion": "turns Si₂O₇ groups"}, {"frequency_cm-1": 271, "symmetry": "E (⊥ c)", "relative_intensity": 23, "raman_active": true, "kinetic_energy": "O 81%", "motion": "bends Si₂O₇ groups"}, {"frequency_cm-1": 283, "symmetry": "A1", "relative_intensity": null, "raman_active": true, "kinetic_energy": "O 89%", "motion": "bends Si₂O₇ groups"}, {"frequency_cm-1": 286, "symmetry": "E (⊥ c)", "relative_intensity": 0, "raman_active": true, "kinetic_energy": "O 79%, Si 15%", "motion": "stretches Lu–O"}, {"frequency_cm-1": 295, "symmetry": "A2 (∥ c)", "relative_intensity": 0, "raman_active": false, "kinetic_energy": "O 88%", "motion": "bends Si₂O₇ groups"}, {"frequency_cm-1": 300, "symmetry": "A1", "relative_intensity": null, "raman_active": true, "kinetic_energy": "O 68%, Si 24%", "motion": "stretches Lu–O"}, {"frequency_cm-1": 301, "symmetry": "B1", "relative_intensity": null, "raman_active": true, "kinetic_energy": "O 83%", "motion": "bends Si₂O₇ groups"}, {"frequency_cm-1": 302, "symmetry": "E (⊥ c)", "relative_intensity": 7, "raman_active": true, "kinetic_energy": "O 83%", "motion": "bends Si₂O₇ groups"}, {"frequency_cm-1": 313, "symmetry": "B2", "relative_intensity": null, "raman_active": true, "kinetic_energy": "O 71%, Si 17%", "motion": "bends Si₂O₇ groups"}, {"frequency_cm-1": 322, "symmetry": "E (⊥ c)", "relative_intensity": 5, "raman_active": true, "kinetic_energy": "O 86%", "motion": "bends Si₂O₇ groups"}, {"frequency_cm-1": 331, "symmetry": "E (⊥ c)", "relative_intensity": 4, "raman_active": true, "kinetic_energy": "O 76%, Si 15%", "motion": "stretches Lu–O"}, {"frequency_cm-1": 346, "symmetry": "A2 (∥ c)", "relative_intensity": 0, "raman_active": false, "kinetic_energy": "O 78%", "motion": "stretches Lu–O"}, {"frequency_cm-1": 357, "symmetry": "B1", "relative_intensity": null, "raman_active": true, "kinetic_energy": "O 76%, Si 21%", "motion": "stretches Lu–O"}, {"frequency_cm-1": 367, "symmetry": "A1", "relative_intensity": null, "raman_active": true, "kinetic_energy": "O 94%", "motion": "bends Si₂O₇ groups"}, {"frequency_cm-1": 370, "symmetry": "B2", "relative_intensity": null, "raman_active": true, "kinetic_energy": "O 91%", "motion": "bends Si₂O₇ groups"}, {"frequency_cm-1": 372, "symmetry": "E (⊥ c)", "relative_intensity": 0, "raman_active": true, "kinetic_energy": "O 84%", "motion": "bends Si₂O₇ groups"}, {"frequency_cm-1": 407, "symmetry": "B1", "relative_intensity": null, "raman_active": true, "kinetic_energy": "O 70%, Si 29%", "motion": "bends Si₂O₇ groups"}, {"frequency_cm-1": 407, "symmetry": "E (⊥ c)", "relative_intensity": 8, "raman_active": true, "kinetic_energy": "O 76%, Si 23%", "motion": "bends Si₂O₇ groups"}, {"frequency_cm-1": 414, "symmetry": "A1", "relative_intensity": null, "raman_active": true, "kinetic_energy": "O 73%, Si 26%", "motion": "bends Si₂O₇ groups"}, {"frequency_cm-1": 422, "symmetry": "B1", "relative_intensity": null, "raman_active": true, "kinetic_energy": "O 78%, Si 22%", "motion": "bends Si₂O₇ groups"}, {"frequency_cm-1": 434, "symmetry": "A2 (∥ c)", "relative_intensity": 23, "raman_active": false, "kinetic_energy": "O 76%, Si 22%", "motion": "bends Si₂O₇ groups"}, {"frequency_cm-1": 438, "symmetry": "B2", "relative_intensity": null, "raman_active": true, "kinetic_energy": "O 89%", "motion": "bends Si₂O₇ groups"}, {"frequency_cm-1": 446, "symmetry": "E (⊥ c)", "relative_intensity": 0, "raman_active": true, "kinetic_energy": "O 73%, Si 25%", "motion": "bends Si₂O₇ groups"}, {"frequency_cm-1": 461, "symmetry": "A1", "relative_intensity": null, "raman_active": true, "kinetic_energy": "O 90%", "motion": "bends Si₂O₇ groups"}, {"frequency_cm-1": 481, "symmetry": "E (⊥ c)", "relative_intensity": 0, "raman_active": true, "kinetic_energy": "O 86%", "motion": "bends Si₂O₇ groups"}, {"frequency_cm-1": 488, "symmetry": "B2", "relative_intensity": null, "raman_active": true, "kinetic_energy": "O 73%, Si 26%", "motion": "bends Si₂O₇ groups"}, {"frequency_cm-1": 488, "symmetry": "A2 (∥ c)", "relative_intensity": 17, "raman_active": false, "kinetic_energy": "O 74%, Si 25%", "motion": "bends Si₂O₇ groups"}, {"frequency_cm-1": 489, "symmetry": "E (⊥ c)", "relative_intensity": 1, "raman_active": true, "kinetic_energy": "O 84%", "motion": "bends Si₂O₇ groups"}, {"frequency_cm-1": 510, "symmetry": "A2 (∥ c)", "relative_intensity": 7, "raman_active": false, "kinetic_energy": "O 86%", "motion": "bends Si₂O₇ groups"}, {"frequency_cm-1": 514, "symmetry": "E (⊥ c)", "relative_intensity": 0, "raman_active": true, "kinetic_energy": "O 74%, Si 24%", "motion": "bends Si₂O₇ groups"}, {"frequency_cm-1": 518, "symmetry": "A1", "relative_intensity": null, "raman_active": true, "kinetic_energy": "O 89%", "motion": "bends Si₂O₇ groups"}, {"frequency_cm-1": 529, "symmetry": "B1", "relative_intensity": null, "raman_active": true, "kinetic_energy": "O 90%", "motion": "bends Si₂O₇ groups"}, {"frequency_cm-1": 532, "symmetry": "A1", "relative_intensity": null, "raman_active": true, "kinetic_energy": "O 63%, Si 36%", "motion": "bends Si₂O₇ groups"}, {"frequency_cm-1": 535, "symmetry": "E (⊥ c)", "relative_intensity": 0, "raman_active": true, "kinetic_energy": "O 82%, Si 17%", "motion": "bends Si₂O₇ groups"}, {"frequency_cm-1": 546, "symmetry": "E (⊥ c)", "relative_intensity": 2, "raman_active": true, "kinetic_energy": "O 75%, Si 24%", "motion": "bends Si₂O₇ groups"}, {"frequency_cm-1": 549, "symmetry": "B2", "relative_intensity": null, "raman_active": true, "kinetic_energy": "O 71%, Si 28%", "motion": "bends Si₂O₇ groups"}, {"frequency_cm-1": 554, "symmetry": "A2 (∥ c)", "relative_intensity": 7, "raman_active": false, "kinetic_energy": "O 63%, Si 37%", "motion": "bends Si₂O₇ groups"}, {"frequency_cm-1": 558, "symmetry": "B2", "relative_intensity": null, "raman_active": true, "kinetic_energy": "O 92%", "motion": "bends Si₂O₇ groups"}, {"frequency_cm-1": 567, "symmetry": "B1", "relative_intensity": null, "raman_active": true, "kinetic_energy": "O 69%, Si 30%", "motion": "bends Si₂O₇ groups"}, {"frequency_cm-1": 586, "symmetry": "E (⊥ c)", "relative_intensity": 13, "raman_active": true, "kinetic_energy": "O 73%, Si 26%", "motion": "bends Si₂O₇ groups"}, {"frequency_cm-1": 689, "symmetry": "E (⊥ c)", "relative_intensity": 22, "raman_active": true, "kinetic_energy": "O 53%, Si 46%", "motion": "stretches Si–O symmetrically"}, {"frequency_cm-1": 703, "symmetry": "A1", "relative_intensity": null, "raman_active": true, "kinetic_energy": "O 50%, Si 50%", "motion": "stretches Si–O symmetrically"}, {"frequency_cm-1": 720, "symmetry": "B2", "relative_intensity": null, "raman_active": true, "kinetic_energy": "Si 51%, O 48%", "motion": "stretches Si–O symmetrically"}, {"frequency_cm-1": 819, "symmetry": "B1", "relative_intensity": null, "raman_active": true, "kinetic_energy": "O 69%, Si 30%", "motion": "stretches Si–O antisymmetrically"}, {"frequency_cm-1": 825, "symmetry": "A1", "relative_intensity": null, "raman_active": true, "kinetic_energy": "O 60%, Si 40%", "motion": "stretches Si–O antisymmetrically"}, {"frequency_cm-1": 828, "symmetry": "E (⊥ c)", "relative_intensity": 100, "raman_active": true, "kinetic_energy": "O 65%, Si 35%", "motion": "stretches Si–O antisymmetrically"}, {"frequency_cm-1": 832, "symmetry": "A2 (∥ c)", "relative_intensity": 25, "raman_active": false, "kinetic_energy": "O 81%, Si 19%", "motion": "stretches Si–O"}, {"frequency_cm-1": 852, "symmetry": "B2", "relative_intensity": null, "raman_active": true, "kinetic_energy": "O 62%, Si 38%", "motion": "stretches Si–O antisymmetrically"}, {"frequency_cm-1": 857, "symmetry": "E (⊥ c)", "relative_intensity": 2, "raman_active": true, "kinetic_energy": "O 61%, Si 39%", "motion": "stretches Si–O antisymmetrically"}, {"frequency_cm-1": 876, "symmetry": "B1", "relative_intensity": null, "raman_active": true, "kinetic_energy": "O 81%, Si 19%", "motion": "stretches Si–O"}, {"frequency_cm-1": 891, "symmetry": "E (⊥ c)", "relative_intensity": 4, "raman_active": true, "kinetic_energy": "O 86%", "motion": "stretches Si–O"}, {"frequency_cm-1": 897, "symmetry": "A2 (∥ c)", "relative_intensity": 10, "raman_active": false, "kinetic_energy": "O 72%, Si 28%", "motion": "stretches Si–O antisymmetrically"}, {"frequency_cm-1": 929, "symmetry": "A1", "relative_intensity": null, "raman_active": true, "kinetic_energy": "O 73%, Si 27%", "motion": "stretches Si–O"}, {"frequency_cm-1": 932, "symmetry": "E (⊥ c)", "relative_intensity": 0, "raman_active": true, "kinetic_energy": "O 76%, Si 24%", "motion": "stretches Si–O"}, {"frequency_cm-1": 935, "symmetry": "B2", "relative_intensity": null, "raman_active": true, "kinetic_energy": "O 75%, Si 25%", "motion": "stretches Si–O"}, {"frequency_cm-1": 975, "symmetry": "E (⊥ c)", "relative_intensity": 14, "raman_active": true, "kinetic_energy": "O 61%, Si 39%", "motion": "stretches Si–O antisymmetrically"}, {"frequency_cm-1": 984, "symmetry": "B2", "relative_intensity": null, "raman_active": true, "kinetic_energy": "O 60%, Si 40%", "motion": "stretches Si–O antisymmetrically"}, {"frequency_cm-1": 991, "symmetry": "A1", "relative_intensity": null, "raman_active": true, "kinetic_energy": "O 66%, Si 34%", "motion": "stretches Si–O"}, {"frequency_cm-1": 995, "symmetry": "B1", "relative_intensity": null, "raman_active": true, "kinetic_energy": "O 65%, Si 35%", "motion": "stretches Si–O antisymmetrically"}, {"frequency_cm-1": 998, "symmetry": "A2 (∥ c)", "relative_intensity": 17, "raman_active": false, "kinetic_energy": "O 64%, Si 36%", "motion": "stretches Si–O antisymmetrically"}, {"frequency_cm-1": 1010, "symmetry": "E (⊥ c)", "relative_intensity": 69, "raman_active": true, "kinetic_energy": "O 66%, Si 34%", "motion": "stretches Si–O antisymmetrically"}, {"frequency_cm-1": 1020, "symmetry": "A2 (∥ c)", "relative_intensity": 25, "raman_active": false, "kinetic_energy": "O 82%, Si 18%", "motion": "stretches Si–O antisymmetrically"}, {"frequency_cm-1": 1026, "symmetry": "B1", "relative_intensity": null, "raman_active": true, "kinetic_energy": "O 83%, Si 17%", "motion": "stretches Si–O antisymmetrically"}, {"frequency_cm-1": 1056, "symmetry": "E (⊥ c)", "relative_intensity": 0, "raman_active": true, "kinetic_energy": "O 76%, Si 23%", "motion": "stretches Si–O antisymmetrically"}]}, "structure": {"cell": {"a": 6.556, "c": 11.953}, "sites": [["Lu", "8b", 0.1247, 0.3523, 0.3841], ["Si", "8b", 0.0987, 0.1528, 0.8721], ["O", "4a", 0.185, 0.185, 0], ["O", "8b", 0.0286, 0.0684, 0.6248], ["O", "8b", 0.0535, 0.6649, 0.3238], ["O", "8b", 0.1385, 0.3058, 0.2017]], "relaxed_in": "r²SCAN", "starting_structure": "a measured one from the Crystallography Open Database"}, "ground_state": {"method": "r²SCAN", "program": "dft", "energy_above_hull_meV_per_atom": 9, "magnetic_order": "none"}, "notes_on_the_results": {"notes": ["The Born charges, as means over directions and each element's atoms, are 3.69 for Lu, 3.43 for Si and −2.04 for O. A line's dipole needn't follow from the mean Born charges, since their principal values run from −3.04 to −1.18 for O.", "The remaining notes are on the crystal's structure and ground state.", "The crystal lies 9 meV per atom above another structure of this formula, a measured one (COD 8100597) in space group C2/m."]}, "run_times": {"this_property": ["r²SCAN DFPT Γ-point phonons, permittivity and Born charges with their ground state (44 atoms, 16 k-points, further k-points of its own for the field's response): 2.8 min on 16 vCPUs (AMD EPYC)."]}}